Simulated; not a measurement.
{"conductor": "Nb (bcc)", "space_group": "Im-3m (229)", "shape": "a free-standing (110) film", "atoms_in_the_bare_cut's_repeat": "Nb5", "cover_on_the_upper_face": "H", "nominal_thickness_nm_at_r²SCAN's_lattice": 1.17, "series": ["The (110) films of Nb (bcc), with H on the upper face", "Covers on the 1.17 nm (110) film of Nb (bcc)"], "about": "The ballistic conductance counts the channels that are open along the current, with the atoms at rest. It's the most that this perfect periodic structure could pass, with ideal contacts, and isn't a resistivity: a real line conducts far less once it's longer than a mean free path, and roughness can scatter its surface's states most.", "method": "Plane-wave PAW DFT in VASP, in r²SCAN, PBEsol and RPBE, at 450 eV, with the datasets H and Nb_pv, about 13 Å of vacuum and no dipole correction. The structure is r²SCAN's, and in PBEsol and RPBE it's scaled evenly to that method's own bulk volume, without being relaxed again. The self-consistent run, which gives the work function, has a Gaussian smearing of 0.06 eV, and k-points that span 60 Å or more. In its fixed potential we took the bands and their slopes at 1252 k-points in r²SCAN, on a mesh that is 3 times as fine near the Fermi level. Our own script then continued each level linearly across its cell of that mesh, found the chemical potential at 300 K, and averaged the number of open channels over the electrons' energies. The bulk's values are calculated likewise, along the same direction. The nominal thickness is that of a layer that holds the conductor's atoms at the bulk's mean volume for an atom. The adsorption energy is over the bare film and half of a molecule of H2, at 0 K and with no zero-point energy, so a negative one binds. 1 fΩ m² is 10⁻¹⁵ Ω m², and one quantum is 77.5 µS.", "structure_found_by": "It's a flat cut through the crystal. It keeps r²SCAN's bulk lattice along its plane, in the shortest repeat. PBEsol relaxed all its atoms, both as cut and from a shaken start with no symmetry. The shaken one ended no lower, to within 4 meV, so r²SCAN then relaxed the other. Longer repeats and other packings weren't searched, so it needn't be the lowest form, and a real film might reconstruct or break up. One H atom in each 2 of those repeats was then set on the upper face at 6 places in turn, and the whole film was shaken and relaxed in PBEsol. Those ended up to 0.00 eV apart, and r²SCAN relaxed the lowest, in any symmetry that it nearly had and that cost it no energy. Other coverages, other orders and starts beneath the face weren't tried. The cover has one atom in every 2 repeats of the bare film, or 6.4 per nm². It's perfectly ordered, so it changes the bands but scatters nothing. Its atoms lie 3.3 Å apart, in rows that are 4.7 Å apart and run at 55° to [1-1-1] and 0° to [001]. r²SCAN's relaxation has 0.1 eV of smearing, and k-points that span 40 Å or more. With those it also tried a start with parallel moments and one with mixed signs. No moment of 0.1 μB stayed that lowers the cell by 3 meV, so the final runs start with no spin.", "tests": "Our sums gave free electrons' exact conductance within 1% in one, two and three dimensions, but they can miscount at a node or a small gap, usually upwards, unless the mesh there is very fine. Several metals' bulk conductances are within about 1% of those that a second code, our DFT code, gave by another method, and CoSi's and CuAl2's within 3%. A finer mesh moved most tested bulks' by at most about 1%. In seven films, of Cu, Ru, Mo, NiAl, MoP, CoSi and NbAs, a cutoff of 600 eV, 5 Å more vacuum, denser k-points or a finer mesh for the bands moved r²SCAN's conductance by at most 1.1%, its excess energy by 0.4% and its work function by 0.03 eV (0.7%). ", "lab_check": "The conductance hasn't been checked against measurements. The work functions missed our check, on 24 clean faces of ten elements, in films of 1.5 nm or more, against Derry, Kern and Worth's recommended values (as arXiv:1902.07811 quotes them). On average r²SCAN's were 0.28 eV (5.9%) off, PBEsol's 0.20 eV (4.2%) and RPBE's 0.41 eV (8.7%), mostly too low, where our mark was 5%. Their changes between faces were 38 to 43% off, against a mark of 35%, though about 89% had the right sign.", "results": {"r²SCAN": {"ballistic_conductance_along": {"[1-1-1]": {"in_quanta_of_2e2_over_h_per_nm_of_width": 17.9, "per_area_of_the_cross_section_per_fOhm_m2": 1.18, "the_bulk's_per_fOhm_m2": 1.85, "over_the_bulk's": 0.638, "over_the_bare_film's": 0.864, "quanta_with_the_chemical_potential_shifted_by_eV": {"-0.2": 19.8, "-0.1": 18.3, "+0.1": 16.5, "+0.2": 16.0}, "conductivity_over_the_bulk's_if_all_states_had_one_lifetime": 0.458}, "[001]": {"in_quanta_of_2e2_over_h_per_nm_of_width": 22.5, "per_area_of_the_cross_section_per_fOhm_m2": 1.49, "the_bulk's_per_fOhm_m2": 1.91, "over_the_bulk's": 0.779, "over_the_bare_film's": 0.902, "quanta_with_the_chemical_potential_shifted_by_eV": {"-0.2": 24.2, "-0.1": 22.7, "+0.1": 21.3, "+0.2": 20.5}, "conductivity_over_the_bulk's_if_all_states_had_one_lifetime": 0.681}}, "density_of_states_at_the_chemical_potential_per_eV_and_atom_of_the_conductor": 1.19, "the_bulk's_density_of_states": 1.43, "mean_of_the_two_faces'_work_functions_eV": 4.5, "adsorption_energy_eV_per_atom": -1.01}, "PBEsol": {"lengths_scaled_by": 0.9894, "ballistic_conductance_along": {"[1-1-1]": {"in_quanta_of_2e2_over_h_per_nm_of_width": 17.9, "per_area_of_the_cross_section_per_fOhm_m2": 1.19, "the_bulk's_per_fOhm_m2": 1.92, "over_the_bulk's": 0.623, "over_the_bare_film's": 0.862, "quanta_with_the_chemical_potential_shifted_by_eV": {"-0.2": 20.0, "-0.1": 18.9, "+0.1": 16.7, "+0.2": 16.5}, "conductivity_over_the_bulk's_if_all_states_had_one_lifetime": 0.447}, "[001]": {"in_quanta_of_2e2_over_h_per_nm_of_width": 22.5, "per_area_of_the_cross_section_per_fOhm_m2": 1.5, "the_bulk's_per_fOhm_m2": 1.98, "over_the_bulk's": 0.759, "over_the_bare_film's": 0.896, "quanta_with_the_chemical_potential_shifted_by_eV": {"-0.2": 24.3, "-0.1": 23.2, "+0.1": 21.4, "+0.2": 20.5}, "conductivity_over_the_bulk's_if_all_states_had_one_lifetime": 0.663}}, "density_of_states_at_the_chemical_potential_per_eV_and_atom_of_the_conductor": 1.17, "the_bulk's_density_of_states": 1.44, "mean_of_the_two_faces'_work_functions_eV": 4.55, "adsorption_energy_eV_per_atom": -1.04}, "RPBE": {"lengths_scaled_by": 1.0061, "ballistic_conductance_along": {"[1-1-1]": {"in_quanta_of_2e2_over_h_per_nm_of_width": 17.7, "per_area_of_the_cross_section_per_fOhm_m2": 1.16, "the_bulk's_per_fOhm_m2": 1.84, "over_the_bulk's": 0.632, "over_the_bare_film's": 0.86, "quanta_with_the_chemical_potential_shifted_by_eV": {"-0.2": 19.7, "-0.1": 18.2, "+0.1": 16.4, "+0.2": 15.9}, "conductivity_over_the_bulk's_if_all_states_had_one_lifetime": 0.45}, "[001]": {"in_quanta_of_2e2_over_h_per_nm_of_width": 22.3, "per_area_of_the_cross_section_per_fOhm_m2": 1.46, "the_bulk's_per_fOhm_m2": 1.89, "over_the_bulk's": 0.771, "over_the_bare_film's": 0.898, "quanta_with_the_chemical_potential_shifted_by_eV": {"-0.2": 23.8, "-0.1": 22.4, "+0.1": 21.1, "+0.2": 20.1}, "conductivity_over_the_bulk's_if_all_states_had_one_lifetime": 0.67}}, "density_of_states_at_the_chemical_potential_per_eV_and_atom_of_the_conductor": 1.28, "the_bulk's_density_of_states": 1.55, "mean_of_the_two_faces'_work_functions_eV": 4.31, "adsorption_energy_eV_per_atom": -0.8}}, "agreement_on_the_conductance_per_area": {"[1-1-1]": {"range_across_methods_as_percent_of_their_mean": 3, "it_is": "below the bulk's in every method"}, "[001]": {"range_across_methods_as_percent_of_their_mean": 3, "it_is": "below the bulk's in every method"}}, "inside_the_film": {"about": "In r²SCAN. The shares of the conductance along [1-1-1] weigh each state by its projections on the atoms' spheres, which favour d orbitals.", "layers": 5, "spacings_of_the_top_layers_in_the_bulk_and_here_A": [[2.347, 2.299], [2.348, 2.328], [2.348, 2.346]], "the_cover": {"atoms_per_nm2": 6.4, "height_over_the_conductor's_highest_atom_A": 1.05, "bonds_within_1.25_times_its_shortest_A": {"Nb": [2.05, 2.06, 2.06]}, "percent_of_the_conductance": 0.1}, "percent_of_the_conductance_by_layer_from_the_top": [["Nb2", 19.5], ["Nb2", 17.7], ["Nb2", 22.0], ["Nb2", 17.9], ["Nb2", 22.8]]}, "structure_in_r²SCAN": {"repeat_A": [[1.9167, 2.7107, 0.0], [-3.8334, 2.7106, 0.0]], "currents'_directions": {"[1-1-1]": [1.0, 0.0, 0.0], "[001]": [0.577, 0.816, 0.0]}, "atoms_A": [["Nb", -0.066, 0.061, 7.622], ["Nb", 0.893, 1.415, 9.866], ["Nb", -0.063, 0.058, 12.202], ["Nb", 0.898, 1.411, 14.527], ["Nb", -0.051, 0.05, 16.878], ["Nb", -1.023, 2.77, 7.619], ["Nb", -0.065, 4.125, 9.857], ["Nb", -1.027, 2.773, 12.213], ["Nb", -0.067, 4.127, 14.544], ["Nb", -1.005, 2.757, 16.79], ["H", 0.393, 1.769, 17.924]]}, "run_times": ["r²SCAN relaxation of a bulk crystal, in VASP, 2 runs (1 atoms): 17 to 34 s each on 16 vCPUs (AMD EPYC).", "r²SCAN bands of a bulk crystal, in VASP (1 atoms): 292 s on 16 vCPUs (Intel Xeon).", "PBEsol relaxation of a bulk crystal, in VASP, 2 runs (1 atoms): 4 to 11 s each on 16 vCPUs (AMD EPYC).", "PBEsol bands of a bulk crystal, in VASP (1 atoms): 96 s on 16 vCPUs (AMD EPYC).", "RPBE relaxation of a bulk crystal, in VASP, 2 runs (1 atoms): 6 to 15 s each on 16 vCPUs (AMD EPYC, Intel Xeon).", "RPBE bands of a bulk crystal, in VASP (1 atoms): 129 s on 16 vCPUs (AMD EPYC).", "PBEsol relaxation of a film, in VASP, 9 runs (5 to 11 atoms): 104 to 1,270 s each on 16 vCPUs (AMD EPYC, Intel Xeon).", "r²SCAN relaxation of a film, in VASP, 2 runs (5 to 11 atoms): 284 to 1,338 s each on 16 vCPUs (AMD EPYC, Intel Xeon).", "r²SCAN single point of a film, in VASP, 5 runs (5 to 11 atoms): 312 to 1,335 s each on 16 vCPUs (AMD EPYC, Intel Xeon).", "r²SCAN bands of a film, in VASP, 2 runs (5 to 11 atoms): 5,090 to 11,715 s each on 16 vCPUs (AMD EPYC, Intel Xeon).", "r²SCAN single point of a bulk crystal, in VASP (1 atoms): 78 s on 16 vCPUs (AMD EPYC).", "PBEsol bands of a film, in VASP, 2 runs (5 to 11 atoms): 1,895 to 5,399 s each on 16 vCPUs (AMD EPYC, Intel Xeon).", "PBEsol single point of a bulk crystal, in VASP (1 atoms): 40 s on 16 vCPUs (Intel Xeon).", "RPBE bands of a film, in VASP, 2 runs (5 to 11 atoms): 2,547 to 6,264 s each on 16 vCPUs (AMD EPYC, Intel Xeon).", "RPBE single point of a bulk crystal, in VASP (1 atoms): 26 s on 16 vCPUs (AMD EPYC).", "PBEsol relaxation of a film, in VASP, which ended unfinished (11 atoms): 1,905 s on 16 vCPUs (Intel Xeon).", "r²SCAN relaxation of a molecule, in VASP, 2 runs (2 atoms): 26 to 31 s each on 16 vCPUs (AMD EPYC).", "r²SCAN single point of a molecule, in VASP (2 atoms): 12 s on 16 vCPUs (AMD EPYC).", "PBEsol single point of a film, in VASP (5 atoms): 134 s on 16 vCPUs (AMD EPYC).", "PBEsol relaxation of a molecule, in VASP, 2 runs (2 atoms): 6 to 11 s each on 16 vCPUs (AMD EPYC, Intel Xeon).", "PBEsol single point of a molecule, in VASP (2 atoms): 7 s on 16 vCPUs (AMD EPYC).", "RPBE single point of a film, in VASP (5 atoms): 106 s on 16 vCPUs (AMD EPYC).", "RPBE relaxation of a molecule, in VASP, 2 runs (2 atoms): 6 to 25 s each on 16 vCPUs (AMD EPYC).", "RPBE single point of a molecule, in VASP (2 atoms): 8 s on 16 vCPUs (AMD EPYC)."]}